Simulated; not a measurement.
{"series": "Exchange of hmds in Ge(hmds)2 with a co-reactant, in the gas", "what_changes": "the co-reactant", "about": "These values are gathered from the members' own records, and the series may have further members that aren't given here. A pair of members is compared in the methods that have both. The methods disagree on it if two put it in opposite orders, each by more than any stated margin, and it's otherwise too close to tell if one is within that margin. Signs are counted likewise. A percentage is null where the mean size is within the margin. Agreement between methods doesn't show that they're right.", "quantities": [{"quantity": "the reaction's enthalpy at 298 K, in kJ/mol", "methods_and_checks": ["Single points, in Gaussian bases, on PBE0-D3(BJ) structures, with shared vibrational and spin–orbit terms. CCSD(T) is in a triple-zeta basis, with MP2's correction to quadruple zeta. A member may never have been made. The check that follows covers only the members that are marked as within it. On 30 measured exchange enthalpies (nearly all the mean, per ligand, of replacing all of a centre's halides, methyls or hydrides with HF or water), ωB97M-V is off by a mean of 5 kJ/mol (11%), and passes the marks that were set beforehand."], "members": [{"member": "HF, which leaves F on the centre and gives H–hmds", "ωB97M-V": -86.9, "PBE0-D3(BJ)": -77.9, "r²SCAN-D4": -93.8, "ωB97M(2)": -86.5}, {"member": "NH3, which leaves NH2 on the centre and gives H–hmds", "ωB97M-V": -8.7, "PBE0-D3(BJ)": -6.8, "r²SCAN-D4": -14.0, "ωB97M(2)": -9.6}, {"member": "H2O, which leaves OH on the centre and gives H–hmds", "ωB97M-V": -44.3, "PBE0-D3(BJ)": -38.1, "r²SCAN-D4": -51.3, "ωB97M(2)": -46.6}], "agreement": {"margin": 4.0, "all methods": {"on_each_member's_sign": {"agree": 3, "disagree": 0}, "on_each_pair's_order": {"agree": 3, "disagree": 0}}, "PBE0-D3(BJ) against ωB97M-V": {"on_each_member's_sign": {"agree": 3, "disagree": 0}, "on_each_pair's_order": {"agree": 3, "disagree": 0}, "mean_difference": 5.7, "mean_absolute_difference_as_percent_of_the_mean_size": 12.2, "mean_absolute_difference_in_changes_between_members_as_percent_of_their_mean_size": 9.1}, "r²SCAN-D4 against ωB97M-V": {"on_each_member's_sign": {"agree": 3, "disagree": 0}, "on_each_pair's_order": {"agree": 3, "disagree": 0}, "mean_difference": -6.4, "mean_absolute_difference_as_percent_of_the_mean_size": 13.7, "mean_absolute_difference_in_changes_between_members_as_percent_of_their_mean_size": 2.2}, "ωB97M(2) against ωB97M-V": {"on_each_member's_sign": {"agree": 3, "disagree": 0}, "on_each_pair's_order": {"agree": 3, "disagree": 0}, "mean_difference": -0.933, "mean_absolute_difference_as_percent_of_the_mean_size": 2.6, "mean_absolute_difference_in_changes_between_members_as_percent_of_their_mean_size": 3.5}}}, {"quantity": "the saddle point's enthalpy over the separate reactants at 298 K, in kJ/mol", "methods_and_checks": ["Single points, in Gaussian bases, on PBE0-D3(BJ) structures, with shared vibrational and spin–orbit terms. CCSD(T) is in a triple-zeta basis, with MP2's correction to quadruple zeta. A member may never have been made. The check that follows covers only the members that are marked as within it. A check on 9 measured activation energies (of β-hydride elimination from alkyls of B, Al and Ga, and of the decay of SiH4, Si2H6 and GeH4) missed its marks, as only 5 gave a saddle in PBE0. With ωB97M-V added for such saddles, 9 of the same cases give one, and ωB97M-V is off by a mean of 10 kJ/mol (6.3%), and most on Si2H6, whose saddle lies under its products. Its changes between like molecules are 83% off, and too few are clear for a verdict. Any complex of the two reactants isn't calculated here. Where a Lewis acid meets a base such as NH3 or H2O, the barrier from their complex can be higher by 100 kJ/mol or more."], "members": [{"member": "HF, which leaves F on the centre and gives H–hmds", "note": "The saddle lies below the separate reactants, which first bind to each other.", "ωB97M-V": -13.2, "PBE0-D3(BJ)": -15.7, "r²SCAN-D4": -23.4, "ωB97M(2)": -6.4}, {"member": "NH3, which leaves NH2 on the centre and gives H–hmds", "ωB97M-V": 33.6, "PBE0-D3(BJ)": 20.6, "r²SCAN-D4": 15.7, "ωB97M(2)": 35.9}, {"member": "H2O, which leaves OH on the centre and gives H–hmds", "ωB97M-V": 12.7, "PBE0-D3(BJ)": 6.1, "r²SCAN-D4": -2.9, "ωB97M(2)": 15.9}], "agreement": {"margin": 4.0, "all methods": {"on_each_member's_sign": {"agree": 2, "disagree": 0, "too_close_to_tell": 1}, "on_each_pair's_order": {"agree": 3, "disagree": 0}}, "PBE0-D3(BJ) against ωB97M-V": {"on_each_member's_sign": {"agree": 3, "disagree": 0}, "on_each_pair's_order": {"agree": 3, "disagree": 0}, "mean_difference": -7.37, "mean_absolute_difference_as_percent_of_the_mean_size": 37.1, "mean_absolute_difference_in_changes_between_members_as_percent_of_their_mean_size": 22.4}, "r²SCAN-D4 against ωB97M-V": {"on_each_member's_sign": {"agree": 2, "disagree": 0, "too_close_to_tell": 1}, "on_each_pair's_order": {"agree": 3, "disagree": 0}, "mean_difference": -14.6, "mean_absolute_difference_as_percent_of_the_mean_size": 73.4, "mean_absolute_difference_in_changes_between_members_as_percent_of_their_mean_size": 16.5}, "ωB97M(2) against ωB97M-V": {"on_each_member's_sign": {"agree": 3, "disagree": 0}, "on_each_pair's_order": {"agree": 3, "disagree": 0}, "mean_difference": 4.1, "mean_absolute_difference_as_percent_of_the_mean_size": 20.7, "mean_absolute_difference_in_changes_between_members_as_percent_of_their_mean_size": 9.6}}}]}